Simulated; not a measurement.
{"formula": "CaPd2Si", "space_group": "Pnma", "property": "relaxed structure and formation energy", "method": {"name": "r²SCAN", "program": "dft", "known_error": "On alloys and other crystals with few anions or none in our tests, it missed measured formation enthalpies by 0.05 eV per atom and volumes by 1.5% on average. Its competing phases and elements may have used any of our builds. Put on one zero, their energies agreed within 0.13 meV per atom in nine of ten, but about one magnetic run in fifty ended in another state."}, "notes": ["A learned potential took the relaxation's first steps, and DFT finished it. No distortion of lower symmetry was looked for, except any that an order of spins or orbitals brings, so the crystal may be unstable against one.", "The hull is built from a list of measured and predicted phases of these elements, in the same method. Most of those were relaxed by a learned potential and then loosely by DFT, which in a few left the potential's cell as it was.", "In our tests the cohesive energies of 22 transition metals missed by 0.4 eV per atom on average, and a compound carries its elements' errors in proportion.", "The states at the Fermi level are averaged over about 0.1 eV.", "The formation energy is relative to fcc Ca, fcc Pd (ferromagnetic in r²SCAN, unlike the real metal; the moments lower that metal by about 10 meV per Pd atom) and diamond Si."], "structure": {"cell": {"a": 7.424, "b": 6.87, "c": 5.538}, "sites": [["Ca", "4c", 0.0241, 0.25, 0.1302], ["Pd", "8d", 0.1678, 0.0532, 0.6047], ["Si", "4c", 0.3745, 0.25, 0.869]], "relaxed_in": "r²SCAN", "before_relaxation": {"source": "a calculated one from the Open Quantum Materials Database", "space_group": "Pnma", "cell": {"a": 7.427, "b": 6.931, "c": 5.549}, "sites": [["Ca", "4c", 0.0241, 0.25, 0.1286], ["Pd", "8d", 0.1693, 0.0528, 0.6052], ["Si", "4c", 0.3759, 0.25, 0.8703]]}}, "values": {"formation_energy_eV_per_atom": -0.846, "energy_above_hull_meV_per_atom": 0, "cohesive_energy_eV_per_atom": 4.58, "band_gap_eV": 0.0, "states_at_fermi_level_per_eV_per_atom": 0.36, "unenhanced_sommerfeld_coefficient_mJ_per_K2_per_mol_of_atoms": 0.85, "density_g_per_cm3": 6.61, "volume_Å3_per_atom": 17.65, "magnetic_order": "none", "dimensions_of_bonding": 3, "is_polar": false, "nearest_neighbours_Å": {"Pd–Si": 2.48, "Ca–Pd": 2.92}, "neighbours": {"Ca": "10 Pd at 2.92 to 3.38 Å and 3 Si (2 at 2.98 and 1 at 2.99 Å)", "Pd": "3 Si (1 at 2.48, 1 at 2.51 and 1 at 2.57 Å), 4 Pd (1 at 2.70, 1 at 2.84 and 2 at 3.11 Å) and 5 Ca at 2.92 to 3.38 Å", "Si": "6 Pd (2 at 2.48, 2 at 2.51 and 2 at 2.57 Å) and 3 Ca (2 at 2.98 and 1 at 2.99 Å)"}, "shortest_distances_of_other_pairs_Å": {"Ca–Ca": 3.74, "Si–Si": 3.94}, "lowest_mixture_of_other_formulas": [{"formula": "CaPd3Si2", "space_group": "Imm2", "share_of_atoms": 0.5, "formation_energy_eV_per_atom": -0.814, "structure_is_by_analogy": true}, {"formula": "Ca2Pd3Si", "space_group": "R-3m", "share_of_atoms": 0.5, "formation_energy_eV_per_atom": -0.824, "structure_is_by_analogy": true}], "energy_above_that_mixture_meV_per_atom": -27}, "notes_on_the_results": {"notes": ["Learned potentials relaxed some other structures of this formula and put them higher, and DFT didn't calculate them. The nearest is in space group P6_3/mmc, and is estimated to lie about 85 meV per atom higher.", "The relaxed crystal is itself among the listed phases, one from OQMD.", "No lower state came from starting with parallel spins."]}, "run_times": {"relaxation_and_ground_state": ["The learned potential PET-MAD, first guess at the structure, which DFT may not use (16 atoms): 15 s on 4 vCPUs (AMD EPYC).", "r²SCAN single point (16 atoms, 36 k-points, spin-polarised): 3 s on one H100 GPU.", "r²SCAN single point, 3 runs (16 atoms): from 22 s (120 k-points, light settings) to 41 s (336 k-points) on 4 vCPUs (Intel Xeon 6975P-C), summing to 97 s.", "r²SCAN single point (16 atoms, 120 k-points, spin-polarised, light settings): 7 s on 16 vCPUs (AMD EPYC).", "r²SCAN relaxation (16 atoms, 160 k-points, 5 steps): 49 s on 4 vCPUs (Intel Xeon Platinum 8124M).", "r²SCAN single point with band energies (16 atoms, 160 k-points, bands at 170 k-points): 32 s on 4 vCPUs (AMD EPYC 9R45).", "Together these used 15 vCPU-minutes and 3 s of an H100."]}}